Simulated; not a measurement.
{"formula": "La8Ga2Al", "space_group": "C2/m", "property": "relaxed structure and formation energy", "method": {"name": "r²SCAN", "program": "dft", "known_error": "On alloys and other crystals with few anions or none in our tests, it missed measured formation enthalpies by 0.05 eV per atom and volumes by 1.5% on average. Its competing phases and elements may have used any of our builds. Put on one zero, their energies agreed within 0.13 meV per atom in nine of ten, but about one magnetic run in fifty ended in another state."}, "notes": ["A learned potential took the relaxation's first steps, and DFT finished it. No distortion of lower symmetry was looked for, except any that an order of spins or orbitals brings, so the crystal may be unstable against one.", "The hull is built from a list of measured and predicted phases of these elements, in the same method. Most of those were relaxed by a learned potential and then loosely by DFT, which in a few left the potential's cell as it was.", "The states at the Fermi level are averaged over about 0.1 eV.", "A label such as La1 counts that element's sites, in the structure's order.", "The formation energy is relative to double hcp La, α-Ga and fcc Al.", "Our list of phases has no other structure of this formula, so none was compared."], "values": {"formation_energy_eV_per_atom": -0.281, "energy_above_hull_meV_per_atom": 87, "cohesive_energy_eV_per_atom": 3.98, "band_gap_eV": 0.0, "states_at_fermi_level_per_eV_per_atom": 0.79, "unenhanced_sommerfeld_coefficient_mJ_per_K2_per_mol_of_atoms": 1.87, "density_g_per_cm3": 6.08, "volume_Å3_per_atom": 31.72, "magnetic_order": "none", "dimensions_of_bonding": 3, "is_polar": false, "nearest_neighbours_Å": {"La–Ga": 3.12, "La–La": 3.21, "La–Al": 3.3}, "neighbours": {"La1": "2 Ga at 3.12 Å, 1 Al at 3.37 Å and 6 La (2 at 3.47, 2 at 3.71 and 2 at 4.02 Å)", "La2": "8 La at 3.23 to 3.80 Å, 2 Ga at 3.28 Å and 1 Al at 3.30 Å", "La3": "2 Ga at 3.15 and 3.25 Å, 8 La at 3.21 to 4.02 Å and 2 Al at 3.43 and 3.99 Å", "Ga": "8 La at 3.12 to 3.28 Å", "Al": "12 La (8 at 3.30 to 3.43 and 4 at 3.99 Å) [distorted cuboctahedron]"}, "lowest_mixture_of_other_formulas": [{"formula": "La3Ga", "space_group": "P2_1/c", "share_of_atoms": 0.455, "formation_energy_eV_per_atom": -0.38, "structure_is_from": "our own calculations"}, {"formula": "La3Al", "space_group": "P6_3/mmc", "share_of_atoms": 0.364, "formation_energy_eV_per_atom": -0.259, "structure_is_from": "the Materials Project"}, {"formula": "La5Ga3", "space_group": "P4/ncc", "share_of_atoms": 0.182, "formation_energy_eV_per_atom": -0.557, "structure_is_from": "the Materials Project"}], "energy_above_that_mixture_meV_per_atom": 87}, "structure": {"cell": {"a": 8.919, "b": 14.661, "c": 5.847, "beta": 114.13}, "sites": [["La", "4g", 0, 0.23, 0], ["La", "4i", 0.4033, 0, 0.1981], ["La", "8j", 0.1924, 0.1121, 0.5595], ["Ga", "4h", 0, 0.3052, 0.5], ["Al", "2a", 0, 0, 0]], "relaxed_in": "r²SCAN", "before_relaxation": {"source": "a calculated one from the Alexandria database", "space_group": "C2/m", "cell": {"a": 8.924, "b": 14.625, "c": 5.858, "beta": 114.15}, "sites": [["La", "4g", 0, 0.2289, 0], ["La", "4i", 0.4003, 0, 0.1952], ["La", "8j", 0.1929, 0.1127, 0.5585], ["Ga", "4h", 0, 0.3052, 0.5], ["Al", "2a", 0, 0, 0]]}}, "notes_on_the_results": {"notes": ["No lower state came from starting with parallel or opposed spins."]}, "run_times": {"relaxation_and_ground_state": ["The learned potential PET-MAD, first guess at the structure, which DFT may not use (11 atoms): 13 s on 4 vCPUs (Intel Xeon).", "r²SCAN single point, 3 runs (11 atoms): from 24 s (96 k-points, light settings) to 83 s (36 k-points, spin-polarised) on 4 vCPUs (Intel Xeon), summing to 2.2 min.", "r²SCAN single point, 10 runs: from 14 s (11 atoms, 96 k-points, spin-polarised, light settings) to 57 s (22 atoms, 48 k-points, spin-polarised, light settings) on 16 vCPUs, summing to 5.9 min.", "r²SCAN relaxation (11 atoms, 105 k-points, 8 steps): 17 s on 16 vCPUs (AMD EPYC).", "r²SCAN single point with band energies (11 atoms, 147 k-points, bands at 188 k-points): 32 s on 16 vCPUs (Intel Xeon).", "Together these used 2.0 vCPU-hours."]}}